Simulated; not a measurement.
{"formula": "BaLa2MnSe5", "space_group": "I4/mcm", "property": "lattice thermal conductivity", "of": {"temperature_K": 300}, "method": {"name": "the phonons' Boltzmann equation with three-phonon, four-phonon and isotope scattering but none by spins, and wave-like tunnelling between branches, on forces from r²SCAN+rVV10", "program": "The DFT code, phono3py 4.13 and FourPhonon 1.3, with our own scripts for the force constants", "known_error": "In our test of r²SCAN near 300 K on 44 crystals that are bonded in three dimensions, it lay typically 13% above single crystals' measured values and 50% above polycrystals', and one in ten was off by a factor of 2. None of those was a metal or a magnet, or held hydrogen."}, "notes": ["The crystal is taken as perfectly ordered, and any mixing of its elements on one kind of site, as in a solid solution, would usually lower the conductivity, and greatly if their masses differ widely.", "The conductivity is a mean over directions, for the perfect lattice as it is at 0 K, whether or not that survives to this temperature.", "The force constants were fitted to the forces in 66 randomly displaced supercells, with Born charges found by perturbation theory with PBEsol+U, on the crystal as relaxed in that, with a U of 3.9 eV on Mn.", "The forces are those of the antiferromagnetic state that was calculated, at 0 K. Heat that the spins carry is left out, and so is their scattering of phonons. That scattering would lower the lattice's part, above all where the spins are disordered. In our test at 300 K, MnF₂, MnO and MnTe, and NiO and Fe₂O₃ with a U, came out at 0.7 to 1.4 times their measured conductivities, but Cr₂O₃ at 3.4 times.", "The strongest bonds set the cubic forces' share, which says little of a loosely held atom.", "The carriers' medians are weighted by the heat that each mode carries, and that of the free path needn't be the product of the other two. These medians follow whichever modes still carry the heat, so more scattering can raise them.", "Branches are counted from the lowest at each wavevector.", "The phonons' mesh has 490 wavevectors, and a listed mode's share of the heat is that of all its equivalent wavevectors together. The modes nearest Γ also stand for the longer waves that the mesh misses, so their shares, and those of the lowest frequencies, depend on the mesh.", "Tunnelling between branches is in the conductivity, and is left out of the shares of the heat and of the medians.", "An element's sites are numbered in the order in which the structure lists them.", "The heat capacity and the diffusivity too are the vibrations' alone.", "Wavevectors q are in the reciprocal axes of the conventional cell.", "The remaining notes are on the crystal's structure and ground state.", "Without a U, the gap in r²SCAN+rVV10 of a compound with moments on an open d shell can be several times too narrow.", "r²SCAN+rVV10 can choose the wrong magnetic order, or give one to a crystal that really has none."], "structure": {"cell": {"a": 8.274, "c": 14.383}, "sites": [["Ba", "4a", 0, 0, 0.25], ["La", "8h", 0.1591, 0.6591, 0], ["Mn", "4b", 0, 0.5, 0.25], ["Se", "4c", 0, 0, 0], ["Se", "16l", 0.1545, 0.6545, 0.3642]], "relaxed_in": "r²SCAN+rVV10", "starting_structure": "a guess, made by putting other elements into another crystal's structure, and relaxing or resizing it with learned potentials"}, "values": {"conductivity_W_per_m_K": 0.96, "conductivity_by_axis_W_per_m_K": {"a": 1.0, "b": 1.0, "c": 0.85}, "isotopically_pure_conductivity_W_per_m_K": 0.96, "conductivity_in_100_nm_grains_W_per_m_K": 0.8, "conductivity_by_axis_within_one_100_nm_grain_W_per_m_K": {"a": 0.85, "b": 0.85, "c": 0.71}, "frequency_below_which_heat_is_carried_in_100_nm_grains_cm-1": {"50%": 41, "90%": 126}, "percent_of_heat_by_the_lowest_three_branches_in_100_nm_grains": 59, "lattice_thermal_diffusivity_mm2_per_s": 0.65, "isochoric_heat_capacity_MJ_per_m3_K": 1.46, "heat_carriers": {"median_free_path_nm": 13, "median_speed_km_per_s": 1.9, "median_lifetime_ps": 6.4, "percent_of_heat_capacity_that_carries_half_the_heat": 0.88}, "frequency_below_which_heat_is_carried_cm-1": {"50%": 36, "90%": 112}, "percent_of_heat_by_frequency_cm-1": {"0 to 20": 21, "20 to 40": 37, "40 to 60": 14, "60 to 80": 8, "80 to 100": 6, "100 to 120": 4, "120 to 140": 3, "140 to 160": 2, "over 160": 4}, "percent_of_heat_by_branch": {"1": 18, "2": 24, "3": 24, "4": 5, "5": 0, "6": 1, "7 to 54": 28}, "modes_that_carry_the_most_heat": [{"branch": 3, "at": "q = (1/7, 0, 0)", "equivalent_wavevectors": 4, "frequency_cm-1": 22, "speed_km_per_s": 3.7, "lifetime_ps": 20, "percent_of_heat": 4.9}, {"branch": 2, "at": "q = (1/7, 0, 0)", "equivalent_wavevectors": 4, "frequency_cm-1": 13, "speed_km_per_s": 2.3, "lifetime_ps": 47, "percent_of_heat": 4.5}, {"branch": 3, "at": "q = (0, 0, 1/5)", "equivalent_wavevectors": 2, "frequency_cm-1": 18, "speed_km_per_s": 3.8, "lifetime_ps": 40, "percent_of_heat": 3.8}, {"branch": 3, "at": "q = (1/7, 1/7, 1/5)", "equivalent_wavevectors": 8, "frequency_cm-1": 36, "speed_km_per_s": 3.6, "lifetime_ps": 9.6, "percent_of_heat": 3.1}, {"branch": 1, "at": "q = (1/7, 0, 1/5)", "equivalent_wavevectors": 8, "frequency_cm-1": 16, "speed_km_per_s": 2.0, "lifetime_ps": 26, "percent_of_heat": 3.0}, {"branch": 3, "at": "q = (1/7, 0, 1/5)", "equivalent_wavevectors": 8, "frequency_cm-1": 28, "speed_km_per_s": 3.5, "lifetime_ps": 8.5, "percent_of_heat": 3.0}, {"branch": 2, "at": "q = (1/7, 0, 1/5)", "equivalent_wavevectors": 8, "frequency_cm-1": 17, "speed_km_per_s": 2.2, "lifetime_ps": 18, "percent_of_heat": 2.6}, {"branch": 3, "at": "q = (1/7, 1/7, 0)", "equivalent_wavevectors": 4, "frequency_cm-1": 32, "speed_km_per_s": 3.7, "lifetime_ps": 12, "percent_of_heat": 2.4}], "heat_capacity_weighted_anharmonic_linewidth_percent_of_frequency": 3.1, "cubic_forces_at_classical_thermal_displacements_percent_of_harmonic": 19, "four_phonon_percent_of_heat_carrying_phonons_scattering": 14, "tunnelling_percent_of_conductivity": 19}, "ground_state": {"method": "r²SCAN+rVV10", "program": "dft", "energy_above_hull_meV_per_atom": 0, "magnetic_order": "antiferromagnetic"}, "notes_on_the_results": {"notes": ["The conductivity would be 16% higher without four-phonon scattering, and 1% higher in the relaxation-time approximation.", "Our own correction for the longest sound waves, which phono3py's mesh samples poorly, gives 10% of the conductivity.", "The grains' walls are taken to scatter every phonon. The conductivity in grains includes 0.19 W/(m K) of tunnelling, which was calculated again with the walls' scattering added to the modes' widths. The values by axis within one grain include tunnelling.", "Tunnelling isn't calculated again for the mean values without four-phonon scattering and with one isotope of each element, but is held at 0.19 W/(m K).", "By the fitted force constants, the lowest optical mode at Γ is 54 cm⁻¹, with 100% of its kinetic energy on Se (57% on Se1 and 43% on Se2); and the lowest mode of the waves that double the cell, at the zone-boundary point q = (0, 0, 1), is 35 cm⁻¹, moving the atoms mostly perpendicular to c, with 47% of its kinetic energy on Se (38% on Se2) and 42% on La. Under 40 cm⁻¹ the fit can be off by tens of cm⁻¹, and can hide a weak instability. A mode can be low because its atoms are heavy, so these shares needn't show which atom is held most loosely.", "A separate calculation of its harmonic spectrum, by frozen waves, found no imaginary mode at its own wavevectors."]}, "run_times": {"this_property": ["Drawing of randomly displaced supercells: 1 s on 4 vCPUs (AMD EPYC).", "r²SCAN+rVV10 single point, 70 runs (spin-polarised): from 21 s (54 atoms, 4 k-points) to 3.0 min (90 atoms, 12 k-points) on 16 vCPUs, summing to 70 min.", "PBEsol+U single point, 2 runs (18 atoms, spin-polarised): 22 s (3×3×3 k-mesh) and 41 s (75 k-points) on 4 vCPUs (AMD EPYC).", "PBEsol+U relaxation (18 atoms, 3×3×3 k-mesh, spin-polarised, 5 steps): 13 s on 16 vCPUs (AMD EPYC).", "PBEsol+U single point with band energies (18 atoms, 75 k-points, bands at 38 k-points, spin-polarised): 40 s on 16 vCPUs (AMD EPYC).", "PBEsol+U single point with band energies (18 atoms, 75 k-points, bands at 10 k-points, spin-polarised): 61 s on 4 vCPUs (AMD EPYC).", "PBEsol+U DFPT permittivity and Born charges with their ground state (18 atoms, 75 k-points, further k-points of its own for the field's response, spin-polarised): 2.6 min on 16 vCPUs (AMD EPYC).", "phono3py and FourPhonon, phonon Boltzmann transport with three-phonon scattering and randomly sampled four-phonon processes, after a fit of force constants to given forces (18 atoms, 490 three-phonon q-points): 7.2 min on 16 vCPUs (AMD EPYC).", "Together these used 22 vCPU-hours."]}}